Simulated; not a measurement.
{"formula": "GaAl7N8", "space_group": "Cm", "property": "a dopant's or impurity's charge states, levels and formation energy", "of": {"defect": "B on Ga's site"}, "series": ["Guests on Ga's site in GaAl7N8 (Cm)", "B on Ga's site in different crystals"], "results": {"r²SCAN": {"method": {"name": "r²SCAN supercell at one k-point, searched from several starting structures in PBEsol, corrected for its size, and set against HSE06's band edges, with the energies of the states that are stable or nearly so from a larger supercell of 128 atoms", "program": "VASP 6.6.1 for the supercells and the alignment of the band edges, and our DFT code for the host's permittivities, gap in HSE06 and competing phases, with our own scripts for the search, the relaxations and the size correction", "known_error": "As it's run here, against 16 measured levels of s and p elements on a site (12 in Si or Ge), this method was 0.09 eV off on average, or 7% of the gap (34% at worst), where guessing mid-gap is 31% off. That passed our mark. It gave no value for 2 more. The tests of the method as it's run here weren't blind: the calculation, and our rules for which values count, were refined after results on those cases had been seen, though nothing was fitted to them. Localised holes have come out as much as 0.8 eV too deep, which for Zn in Ga₂O₃ was 108% of the measured depth. Formation energies were checked only for 8 interstitial 3d metals in Si, and were 0.43 eV (16%) from measured ones on average, and mostly too low.", "formation_energies": "They are VASP's, all raised by 0.07 eV, which is our DFT code's difference from it on single points at a charge of 0, each with its own elements. That is because VASP's PAW files here are lighter."}, "values": {"host_band_gap_in_HSE06_eV": 5.23, "stable_charges": [1, 0], "transition_levels": [{"charges": "+1/0", "rests_on": "the carrier's orbital in the distorted cell without it, which avoids self-interaction", "above_valence_band_eV": 0.79, "below_conduction_band_eV": 4.44, "kind": "hole localised at the defect"}], "formation_energy_with_fermi_level_at_valence_band_top_eV": {"+1": 1.24, "0": 2.04, "-1": 7.95, "-2": 13.46}, "formation_energy_with_fermi_level_in_mid_gap_eV": 2.04, "growth_for_these_energies": {"favours_the_defect": "most", "chemical_potentials_from_elements_at_0_K_eV": {"B": -1.45, "Ga": 0.0}, "in_equilibrium_with": ["solid GaN from the Materials Project", "solid BN from the Materials Project"]}, "unpaired_electrons": {"+1": 1, "0": 0}, "capture_of_a_carrier": {"charge_before": 1, "captures": "electron", "zero_phonon_line_eV": 4.43, "relaxation_energy_eV": 1.3, "mean_phonon_energy_meV": 58, "huang_rhys_factor": 22.4, "classical_barrier_to_nonradiative_capture_eV": 1.89, "emission_peak_if_radiative_eV": 3.13, "emission_width_at_300_K_eV": 0.72}}, "bader_charges": {"method": "Bader's partition of r²SCAN's density in our DFT code, on VASP's structures and spins, in units of e. They are usually much smaller than formal charges.", "by_the_cell's_charge": {"0": {"guest": 2.19, "atom_that_it_replaces": 1.65, "nearest_neighbours": [{"element": "N", "count": 4, "mean_charge": -2.41, "in_the_perfect_crystal": -2.29}]}}}, "second_code": {"method": "Our DFT code repeated the stable states in r²SCAN as single points on VASP's structures and spins, with its own PAW files and its own energies of the elements. It then searched each for a lower electronic state, with the spin free and the atoms held. The structures, the band edges, any change in a larger supercell and any hydrogen-like estimate are taken from the first calculation, so those aren't checked. For a localised carrier only the closed shell at its structure was repeated, since its energy is taken from that.", "levels_above_valence_band": {"(+1/0)": {"VASP_eV": 0.79, "dft_eV": 0.81, "difference_as_percent_of_the_gap": 0.2}}, "formation_energy_from_the_elements_in_mid_gap": {"VASP_eV": 0.52, "dft_eV": 0.59, "difference_as_percent": 14.1}, "search_by_charge": {"0": "It found no state more than 0.05 eV lower."}}}, "HSE06": {"method": {"name": "HSE06 supercell at one k-point, with the atoms relaxed from where r²SCAN left them after a search in PBEsol, and corrected for its size, with r²SCAN's changes of energy in a larger supercell of 128 atoms", "program": "Our DFT code, after the semilocal runs in VASP 6.6.1, with our own scripts for the search, the relaxations and the size correction", "known_error": "As it's run here, against 18 measured levels of s and p elements on a site (13 in Si or Ge), this method was 0.08 eV off on average, or 9% of the gap (36% at worst), and mostly too high, where guessing mid-gap is 32% off. That passed our mark. The tests of the method as it's run here weren't blind: the calculation, and our rules for which values count, were refined after results on those cases had been seen, though nothing was fitted to them. It usually binds a localised hole less deeply than the study in r²SCAN does."}, "values": {"host_band_gap_eV": 5.23, "stable_charges": [1, 0], "transition_levels": [{"charges": "+1/0", "above_valence_band_eV": 0.49, "below_conduction_band_eV": 4.74}], "capture_of_a_carrier": {"charge_before": 1, "captures": "electron", "zero_phonon_line_eV": 4.74, "relaxation_energy_eV": 1.42, "mean_phonon_energy_meV": 60, "huang_rhys_factor": 23.8, "classical_barrier_to_nonradiative_capture_eV": 1.95, "emission_peak_if_radiative_eV": 3.32, "emission_width_at_300_K_eV": 0.76}}}, "DD-RSH-CAM": {"method": {"name": "DD-RSH-CAM supercell at one k-point, with the atoms relaxed from where r²SCAN left them after a search in PBEsol, and corrected for its size, with r²SCAN's changes of energy in a larger supercell of 128 atoms", "program": "Our DFT code, after the semilocal runs in VASP 6.6.1, with our own scripts for the search, the relaxations and the size correction", "known_error": "As it's run here, against 16 measured levels of s and p elements on a site (13 in Si or Ge), this method was 0.10 eV off on average, or 10% of the gap (42% at worst), and mostly too high, where guessing mid-gap is 31% off. That passed our mark. It gave no value for 2 more. The tests of the method as it's run here weren't blind: the calculation, and our rules for which values count, were refined after results on those cases had been seen, though nothing was fitted to them. Localised holes have come out over 1 eV too deep, which for Li in MgO is over 150% of the measured depth."}, "values": {"host_band_gap_eV": 5.99, "stable_charges": [1, 0], "transition_levels": [{"charges": "+1/0", "above_valence_band_eV": 1.27, "below_conduction_band_eV": 4.71}], "capture_of_a_carrier": {"charge_before": 1, "captures": "electron", "zero_phonon_line_eV": 4.71, "relaxation_energy_eV": 1.33, "mean_phonon_energy_meV": 62, "huang_rhys_factor": 21.4, "classical_barrier_to_nonradiative_capture_eV": 2.14, "emission_peak_if_radiative_eV": 3.38, "emission_width_at_300_K_eV": 0.74}}}}, "agreement": "The functionals r²SCAN, HSE06 and DD-RSH-CAM agree that this defect can turn positive (a donor level), and that it is stable at a charge of +1 and 0. A level counts here however deep it is, and needn't dope the crystal. The one level that can be compared is (+1/0): r²SCAN, HSE06 and DD-RSH-CAM put it 15%, 9% and 21% of the way up their gaps, and differ by 12% of the gap. These results aren't independent: the hybrids start from r²SCAN's structures and spins, or from each other's, and try no other charge, and r²SCAN takes HSE06's band edges.", "formation_energy_from_the_elements_in_mid_gap": {"about": "The guest comes from its element at 0 K, and any atom that it replaces returns to its own, so no compound limits their chemical potentials. The Fermi level is in the middle of HSE06's gap, and each method has its own lowest charge there. The elements have r²SCAN's structures and magnetic orders in each method, but for weak moments and moves worth under 0.05 eV, and any change that r²SCAN found in a larger supercell is added in each. Unless it's noted otherwise, the r²SCAN and rev-vdW-DF2 values are VASP's, shifted by our DFT code's difference from it on single points in r²SCAN. The HSE06 value comes from the same code and supercells as its levels, with no dispersion forces. The rev-vdW-DF2 value comes from single points in VASP on r²SCAN's structures and spins, at each charge within 0.5 eV of the lowest in r²SCAN. HSE06's and rev-vdW-DF2's formation energies haven't been checked against measurements.", "r²SCAN": {"program": "VASP, shifted towards our DFT code", "charge": 0, "energy_eV": 0.59}, "HSE06": {"program": "our DFT code", "charge": 0, "energy_eV": 0.54, "by_charge_with_fermi_level_at_valence_band_top_eV": {"+1": 0.05, "0": 0.54}}, "rev-vdW-DF2": {"program": "VASP, shifted towards our DFT code", "charge": 0, "energy_eV": 0.12}, "agreement": {"on_the_sign": "they agree", "spread_eV": 0.47, "spread_as_percent_of_the_mean_size": 113}}, "explaining_quantities": {"about": "These are for the first supercell, and the charges that came out stable, except those whose energy is only an estimate. Each functional relaxes from the last one's structure, and stops once it's predicted to gain under 8 meV more (16 in r²SCAN, after its first step), so distances may be a few hundredths of an Å off its own minimum, or still the last one's. One k-point can split bonds that should be equal, by as much as 6% for a soft centre in a narrow gap, and so a splitting of that size doesn't show a real distortion. A guest's move off its site may be false too. Orbitals are Kohn–Sham ones at the supercell's one k-point, which misses the band edges, and count from that functional's own valence-band top with no correction for the cell's charge, so they aren't transition levels. The nearest atoms needn't all be bonded.", "host_band_edges_on_r²SCAN's_structure_with_the_mean_potentials_aligned": {"r²SCAN": {"valence_band_top_eV": 0.0, "conduction_band_bottom_eV": 4.48}, "HSE06": {"valence_band_top_eV": -0.63, "conduction_band_bottom_eV": 4.59}}, "host_static_permittivity_in_r²SCAN_principal_values": [8.0, 8.0, 9.3], "r²SCAN": {"moments_and_shares": "within VASP's atomic spheres", "nearest_atoms_of_the_replaced_atom_Å": {"N": [1.94, 1.94, 1.94, 1.95]}, "by_charge": {"+1": {"nearest_atoms_Å": {"N": [1.54, 1.54, 1.54, 2.66]}, "guest_off_its_site_Å": 0.51, "largest_move_of_a_host_atom_Å": 0.31, "percent_of_the_trapped_carrier_on_the_guest": 1}, "0": {"nearest_atoms_Å": {"N": [1.66, 1.67, 1.67, 1.67]}, "guest_off_its_site_Å": 0.01, "largest_move_of_a_host_atom_Å": 0.28, "the_cell's_moment_μB": 0, "highest_filled_orbital": {"eV": -0.05, "percent_on_the_guest": 0}, "lowest_empty_orbital": {"eV": 5.31, "percent_on_the_guest": 2}}}}, "HSE06": {"moments_and_shares": "Hirshfeld's and Voronoi's, in our DFT code", "nearest_atoms_of_the_replaced_atom_Å": {"N": [1.93, 1.93, 1.94, 1.95]}, "by_charge": {"+1": {"nearest_atoms_Å": {"N": [1.53, 1.53, 1.53, 2.67]}, "guest_off_its_site_Å": 0.49, "largest_move_of_a_host_atom_Å": 0.31, "the_cell's_moment_μB": 1, "moment_on_the_guest_μB": 0.01, "highest_filled_orbital": {"eV": -0.19, "percent_on_the_guest": 0}, "lowest_empty_orbital": {"eV": 2.15, "percent_on_the_guest": 3}}, "0": {"nearest_atoms_Å": {"N": [1.66, 1.67, 1.67, 1.67]}, "guest_off_its_site_Å": 0.02, "largest_move_of_a_host_atom_Å": 0.27, "the_cell's_moment_μB": 0, "highest_filled_orbital": {"eV": -0.06, "percent_on_the_guest": 1}, "lowest_empty_orbital": {"eV": 6.09, "percent_on_the_guest": 1}}}}, "DD-RSH-CAM": {"moments_and_shares": "Hirshfeld's and Voronoi's, in our DFT code", "nearest_atoms_of_the_replaced_atom_Å": {"N": [1.93, 1.93, 1.94, 1.95]}, "by_charge": {"+1": {"nearest_atoms_Å": {"N": [1.53, 1.53, 1.53, 2.66]}, "guest_off_its_site_Å": 0.51, "largest_move_of_a_host_atom_Å": 0.31, "the_cell's_moment_μB": 1, "moment_on_the_guest_μB": 0.01, "highest_filled_orbital": {"eV": -0.21, "percent_on_the_guest": 0}, "lowest_empty_orbital": {"eV": 3.4, "percent_on_the_guest": 3}}, "0": {"nearest_atoms_Å": {"N": [1.66, 1.67, 1.67, 1.68]}, "guest_off_its_site_Å": 0.02, "largest_move_of_a_host_atom_Å": 0.27, "the_cell's_moment_μB": 0, "highest_filled_orbital": {"eV": -0.06, "percent_on_the_guest": 1}, "lowest_empty_orbital": {"eV": 6.96, "percent_on_the_guest": 1}}}}}, "structure": {"host": {"relaxed_in": "r²SCAN", "relaxed_by": "our DFT code", "cell": {"a": 10.019, "b": 6.231, "c": 7.364, "beta": 132.87}, "sites": [["Ga", "2a", 0, 0, 0], ["Al", "2a", 0.0854, 0, 0.6667], ["Al", "2a", 0.5012, 0, 0.0005], ["Al", "2a", 0.5827, 0, 0.666], ["Al", "4b", 0.2511, 0.2502, 0.5008], ["Al", "4b", 0.3348, 0.2494, 0.1681], ["N", "2a", 0.3109, 0, 0.0007], ["N", "2a", 0.3929, 0, 0.6667], ["N", "2a", 0.8052, 0, 1], ["N", "2a", 0.8928, 0, 0.6602], ["N", "4b", 0.0613, 0.2506, 0.5008], ["N", "4b", 0.1471, 0.2548, 0.1709]], "starting_structure": "an ordered model of a disordered alloy, made by putting other elements into a structure from the Materials Project or the Crystallography Open Database and relaxing it with the learned potential PET-OMat"}, "defect_in_r²SCAN": {"supercell_vectors_Å": [[-5.009, -6.231, -5.396], [5.009, -6.231, 5.396], [-5.01, -6.231, 5.398]], "the_16_nearest_atoms_from_the_guest_by_charge_Å": {"+1": [["N", 0.08, 1.33, 0.77], ["N", 0.09, 0.0, -1.54], ["N", 0.08, -1.33, 0.77], ["N", 2.66, 0.0, 0.0], ["N", -2.69, 0.0, 0.0], ["Al", 2.05, 1.53, 0.89], ["Al", 2.05, -1.53, 0.89], ["Al", 2.05, 0.0, -1.78], ["Al", -0.5, 1.55, -2.62], ["Al", -0.5, -1.55, -2.62], ["Al", -0.49, 1.5, 2.65], ["Al", -0.49, -1.5, 2.65], ["Al", -0.5, 3.05, -0.03], ["Al", -0.5, -3.06, -0.03], ["Al", -3.01, -1.6, 0.92], ["Al", -3.01, 1.6, 0.92]], "0": [["N", -1.66, 0.0, 0.0], ["N", 0.54, 1.37, 0.79], ["N", 0.54, -1.36, 0.79], ["N", 0.56, 0.0, -1.58], ["Al", -2.4, -1.54, 0.89], ["Al", -2.4, 1.54, 0.89], ["Al", -2.41, 0.0, -1.77], ["Al", 2.49, -1.51, 0.88], ["Al", 2.49, 1.51, 0.88], ["Al", 0.02, -1.54, -2.62], ["Al", 0.02, 1.54, -2.62], ["Al", 2.5, 0.0, -1.74], ["Al", 0.02, 1.51, 2.66], ["Al", 0.02, -1.51, 2.66], ["Al", 0.02, 3.06, -0.02], ["Al", 0.02, -3.06, -0.02]]}}}, "notes": {"on all the methods": ["Charges from +2 to −2 were calculated, in a supercell of 64 atoms whose images lie 9.6 Å apart. There, at one mean-value k-point, away from Γ, VASP relaxed 46 defect structures with PBEsol, and then, with r²SCAN, the best at each charge that the defect held. A relaxation stops, often at its first step in the second functional, once it is predicted to gain under 4 meV more in the first or 8 meV in the second (16 after its first step), and that gain is counted. One that runs out of steps may have up to 50 meV left. The size correction (after Kumagai and Oba) uses a static permittivity of 8.0 to 9.3 by axis. Of the structures in PBEsol, 16 began from random distortions, at charges of +2 and 0, and twelve of these came to no usable end. Where PBEsol left other forms near the best there, the lowest few were relaxed in r²SCAN too. Last, four in PBEsol began from the best structure of a nearby charge. That stage found no clearly lower state that is counted.", "An electron that might trap itself beside it wasn't sought.", "Only the nearest neighbours are listed, so longer bonds may be left out.", "Every value leaves out spin–orbit coupling, which in r²SCAN hardly changes the host's gap.", "The host was relaxed with its symmetry kept. On a coarser k-mesh that both codes took, VASP's gap with the supercell's PAW files differs from our DFT code's in HSE06 by −0.008 eV (−0.2%), and in DD-RSH-CAM by −0.045 eV (−0.7%). The conduction-band bottom is set by our DFT code's gap, so depths below it from VASP's cells would change by as much against VASP's own.", "DD-RSH-CAM's share of exact exchange comes from the electronic permittivity in r²SCAN, and wasn't made self-consistent. Fitted to the screening in the random-phase approximation on r²SCAN's bands, its inverse range is 1.44 Å⁻¹.", "The search can still miss a lower structure. In 91 settled defects of a random sample, twelve further random starting structures at each charge that they held lowered the least energy at some Fermi level by over 0.1 eV in 11, in r²SCAN's first supercell. The median of those falls was 0.4 eV (17% of the gap), and the largest 1.9 eV. Counting unstable charges too, 27 of 424 states fell by over 0.1 eV. This record's values include no such further random structures.", "To scale any error here, 0.1 eV is 1.9% of this crystal's gap in HSE06. The tests and other runs of ours that the methods' notes cite mostly used earlier builds of the programs."], "on r²SCAN": ["Aligned by the mean electrostatic potential, HSE06's valence-band top lies 0.63 eV below r²SCAN's, and its conduction-band bottom 0.11 eV above r²SCAN's, whose gap is 4.48 eV with the supercell's settings. Unless it is said below, a deep level stays put while those edges move, so its depth changes by that edge's shift.", "With r²SCAN, VASP also relaxed the states that are stable or nearly so in a larger supercell, of 128 atoms whose images lie 11.8 Å apart, and corrected them likewise. That changed their energies by +0.06 eV at +1 with the hole trapped and +0.02 eV at 0. The results include those changes, while the structures and the relaxation that follows a capture are the first cell's. Any other charge takes the change of the nearest one that was repeated without a trapped carrier. Counting from the valence-band top, the first cell alone gave (+1/0) at 0.83 eV.", "At the level (+1/0) the hole is localised on a single N (one with 3 Al and 1 B neighbours). Its energy is taken from the orbital that it empties, in the distorted cell with that orbital filled, since r²SCAN would spread it out, and moves with the valence-band top from r²SCAN to HSE06.", "At a charge of 0, it has 4 N at 1.67 Å, where Ga had 4 N at 1.94 Å. At a charge of +1 the defect has the localised hole. 68% of its orbital is on one N. The N's bond to B, of 1.66 Å, lengthens by 1.03 Å, and its 3 bonds to Al, of 1.93 Å, shorten by 0.05 Å. The N moves 0.57 Å relative to those neighbours. A bond breaks between one B and one N, which part from 1.66 to 2.69 Å.", "These energies put the crystal 2 meV per atom above its competing phases of other formulas, which is within the functional's error, so it is taken as level with them, which narrows the chemical potentials' range or fixes them.", "At a charge of +1 the defect can capture an electron from the conduction-band bottom, which frees 4.43 eV. The atoms then move, by 3.0 amu^½ Å in mass-weighted distance, and give 1.30 eV to phonons, so the emission peaks at 3.13 eV. Of that relaxation, 0.24 eV is the correction for the cell's size, mostly for the ions' polarisation beyond it. The motion and its forces are only those within the cell. By the forces that set off that motion, the phonons' mean energy is 58 meV, and so the Huang–Rhys factor is 22. That makes the band 0.65 eV wide at half its height in the cold, and 0.72 eV at 300 K. The two states' parabolas cross 1.9 eV up, which is the classical barrier to capture without light. Any error in HSE06's gap passes into these energies. Stiff modes rule the phonons' mean energy, so the Huang–Rhys factor is a lower bound. In our tests of an earlier version of this method in GaN, emission peaks were 0.15 to 0.9 eV too low, or 4 to 26% of its gap.", "With the Fermi level at the valence-band top, the formation energy is 2.35 eV at a charge of +2. By these runs that charge is never stable, and in a larger cell the defect may not keep it.", "N₂ is taken as no richer than at 1000 K and 1 bar, and all else is at 0 K.", "HSE06 often makes so wide a gap too narrow, by a few tenths of an eV or, in the widest, by over 2 eV, so levels may lie further from one edge or both than is given, and one just inside the true gap may be missed. The edges' error also passes into the formation energies of charged states, and of those with a shallow or localised carrier.", "The chemical potentials rest on energies at 0 K in r²SCAN, by our DFT code, of the elements, the host and any competing phases, each relaxed within its symmetry and searched for lower magnetic states in small cells. Those phases were picked from lists of known and predicted crystals by earlier calculations and learned potentials' estimates, so one may have been missed. Unmeasured cells that seem to be only the host with a little of the guest weren't counted.", "The formation energy depends only on the difference between the two chemical potentials, and other pairs may give the same."], "on HSE06": ["Our DFT code then relaxed the perfect cell and six of the defect's structures in HSE06, on the same lattice. The perfect cell's atoms moved by up to 0.01 Å, which gained 0.01 eV, and the defect's structures were given the same moves beforehand. The valence-band top and the gap of 5.23 eV are HSE06's by our DFT code for the crystal's own cell, whose atoms were relaxed likewise, but on a k-mesh and with its symmetry kept. That hardly changed the gap.", "At each structure's end our DFT code searched for a lower electronic state, with the net spin free. The atoms were held in that search, so it can miss a state that is lower only once they have moved. For the states that count it found none more than 0.03 eV lower.", "With r²SCAN, VASP also relaxed the states that are stable or nearly so in a larger supercell, of 128 atoms whose images lie 11.8 Å apart, and corrected them likewise. That changed their energies by +0.06 eV at +1 and +0.02 eV at 0. HSE06 wasn't run in that cell, and its energies at those charges are given the same changes. Any other charge takes the change of the nearest one that was repeated without a trapped carrier. Where its own hole is spread and not trapped, that state takes the change of the one without it.", "As the Fermi level rises through the gap, the defect's charge goes from +1 to 0. (+1/0) lies 0.49 eV above the valence-band top and 4.74 eV below the conduction-band bottom. No negative state was found to be stable in the gap.", "Counting from the valence-band top, the study from r²SCAN's energies, in the same gap, has (+1/0) at 0.79 eV. That study's energy at a charge of +1 isn't plain r²SCAN's, whose self-interaction tends to spread a carrier. The trapped hole's energy is taken from its orbital, as calculated in the same structure without that carrier.", "At a charge of 0, it has 4 N at 1.67 Å, where Ga had 4 N at 1.93 Å. At a charge of +1, with one unpaired electron and 68% of the atoms' spin on one N, it has 3 N at 1.53 Å, where Ga had 4 N at 1.93 Å (of which 1 N is now 2.69 Å away), and lies 0.5 Å off the site.", "At a charge of +2 it can rearrange, but the best such structure that was found misses being stable by 0.80 eV where it comes nearest: it has 4 N at 1.50 to 2.06 Å, where Ga had 4 N at 1.93 Å, and lies 0.4 Å off the site, and one N atom has moved 1.1 Å towards the defect's site.", "The defect's own relaxation in HSE06 gained 0.01 eV at +2, 0.01 eV at +1, 0.01 eV at 0, 0.01 eV at −1 and 0.01 eV at −2. With self-interaction taken out, the study in r²SCAN traps a hole 0.79 eV from the valence-band top, at a charge of +1. Methods can differ by half an eV or more on such a carrier, even on one structure.", "At a charge of +1 the defect can capture an electron from the conduction-band bottom, which frees 4.74 eV. The atoms then move, by 3.0 amu^½ Å in mass-weighted distance, and give 1.42 eV to phonons, so the emission peaks at 3.32 eV. Of that relaxation, 0.23 eV is the correction for the cell's size, mostly for the ions' polarisation beyond it. The motion and its forces are only those within the cell. By the forces that set off that motion, the phonons' mean energy is 60 meV, and so the Huang–Rhys factor is 24. That makes the band 0.68 eV wide at half its height in the cold, and 0.76 eV at 300 K. The two states' parabolas cross 1.9 eV up, which is the classical barrier to capture without light. Any error in HSE06's gap passes into these energies. Stiff modes rule the phonons' mean energy, so the Huang–Rhys factor is a lower bound. This hybrid's light, as it's calculated here, wasn't checked against measurement.", "HSE06 often makes so wide a gap too narrow, by a few tenths of an eV or, in the widest, by over 2 eV, so levels may lie further from one edge or both than is given, and one just inside the true gap may be missed.", "The search can miss holes that are trapped on separate anions, and the hybrid was given a further start for them only where its notes say so, on one choice of atoms. So a state with several holes may lie lower than any here, by some tenths of an eV or more, which would move or add levels on the valence band's side."], "on DD-RSH-CAM": ["Our DFT code then relaxed the perfect cell and six of the defect's structures in DD-RSH-CAM, on the same lattice. The perfect cell's atoms moved by up to 0.01 Å, which gained 0.00 eV, and the defect's structures were given the same moves beforehand. The valence-band top and the gap of 5.99 eV are DD-RSH-CAM's by our DFT code for the crystal's own cell, whose atoms were relaxed likewise, but on a k-mesh and with its symmetry kept. That hardly changed the gap. DD-RSH-CAM's share of exact exchange falls from 100% at short range to 23% at long range, which is the inverse of the crystal's electronic permittivity, and is half way between at 0.3 Å.", "At each structure's end our DFT code searched for a lower electronic state, with the net spin free. The atoms were held in that search, so it can miss a state that is lower only once they have moved. For the states that count it found none more than 0.03 eV lower.", "With r²SCAN, VASP also relaxed the states that are stable or nearly so in a larger supercell, of 128 atoms whose images lie 11.8 Å apart, and corrected them likewise. That changed their energies by +0.06 eV at +1 and +0.02 eV at 0. DD-RSH-CAM wasn't run in that cell, and its energies at those charges are given the same changes. Any other charge takes the change of the nearest one that was repeated without a trapped carrier. Where its own hole is spread and not trapped, that state takes the change of the one without it.", "As the Fermi level rises through the gap, the defect's charge goes from +1 to 0. (+1/0) lies 1.27 eV above the valence-band top and 4.71 eV below the conduction-band bottom. No negative state was found to be stable in the gap.", "Counting from the valence-band top, the study from r²SCAN's energies, in HSE06's gap of 5.2 eV, has (+1/0) at 0.79 eV. That puts (+1/0) 4.43 eV below HSE06's conduction-band bottom. That study's energy at a charge of +1 isn't plain r²SCAN's, whose self-interaction tends to spread a carrier. The trapped hole's energy is taken from its orbital, as calculated in the same structure without that carrier.", "At a charge of 0, it has 4 N at 1.67 Å, where Ga had 4 N at 1.94 Å. At a charge of +1, with one unpaired electron and 70% of the atoms' spin on one N, it has 3 N at 1.53 Å, where Ga had 4 N at 1.94 Å (of which 1 N is now 2.70 Å away), and lies 0.5 Å off the site.", "At a charge of +2 it can rearrange, but the best such structure that was found misses being stable by 0.32 eV where it comes nearest: it has 4 N at 1.50 to 2.07 Å, where Ga had 4 N at 1.94 Å, and lies 0.4 Å off the site, and one N atom has moved 1.2 Å towards the defect's site.", "The defect's own relaxation in DD-RSH-CAM gained 0.03 eV at +2, 0.02 eV at +1, 0.01 eV at 0, 0.02 eV at −1 and 0.02 eV at −2. With self-interaction taken out, the study in r²SCAN traps a hole 0.79 eV from the valence-band top, at a charge of +1. Methods can differ by half an eV or more on such a carrier, even on one structure.", "At a charge of +1 the defect can capture an electron from the conduction-band bottom, which frees 4.71 eV. The atoms then move, by 3.1 amu^½ Å in mass-weighted distance, and give 1.33 eV to phonons, so the emission peaks at 3.38 eV. Of that relaxation, 0.23 eV is the correction for the cell's size, mostly for the ions' polarisation beyond it. The motion and its forces are only those within the cell. By the forces that set off that motion, the phonons' mean energy is 62 meV, and so the Huang–Rhys factor is 21. That makes the band 0.68 eV wide at half its height in the cold, and 0.74 eV at 300 K. The two states' parabolas cross 2.1 eV up, which is the classical barrier to capture without light. Any error in DD-RSH-CAM's gap passes into these energies. Stiff modes rule the phonons' mean energy, so the Huang–Rhys factor is a lower bound. This hybrid's light, as it's calculated here, wasn't checked against measurement.", "The search can miss holes that are trapped on separate anions, and the hybrid was given a further start for them only where its notes say so, on one choice of atoms. So a state with several holes may lie lower than any here, by some tenths of an eV or more, which would move or add levels on the valence band's side."]}, "run_times": ["HSE06 single point, with a search for lower states, in our DFT code, 2 runs (64 atoms): 41 to 145 s each on 8 vCPUs (AMD EPYC, Intel Xeon).", "HSE06 relaxation, with a search for lower states, in our DFT code, 7 runs (64 atoms): 83 to 585 s each on 8 vCPUs (AMD EPYC, Intel Xeon).", "HSE06 band edges of the host in our DFT code (16 atoms): 16 s on 16 vCPUs (AMD EPYC).", "HSE06 relaxation of the host's own cell in our DFT code (16 atoms): 155 s on 8 vCPUs (Intel Xeon).", "HSE06 band edges of the host in our DFT code (16 atoms): 84 s on 8 vCPUs (Intel Xeon).", "DD-RSH-CAM single point, with a search for lower states, in our DFT code, 2 runs (64 atoms): 50 to 205 s each on 8 vCPUs (AMD EPYC, Intel Xeon).", "DD-RSH-CAM relaxation, with a search for lower states, in our DFT code, 7 runs (64 atoms): 110 to 1,002 s each on 8 vCPUs (AMD EPYC, Intel Xeon).", "DD-RSH-CAM band edges of the host in our DFT code (16 atoms): 28 s on 16 vCPUs (AMD EPYC).", "DD-RSH-CAM relaxation of the host's own cell in our DFT code (16 atoms): 94 s on 8 vCPUs (AMD EPYC).", "DD-RSH-CAM band edges of the host in our DFT code (16 atoms): 79 s on 8 vCPUs (AMD EPYC).", "HSE06 single point of a reference in our DFT code, 2 runs (4 to 12 atoms): 19 to 38 s each on 8 vCPUs (AMD EPYC).", "r²SCAN single point, with a search for lower states, in our DFT code, 3 runs (64 atoms): 42 to 56 s each on 8 vCPUs (Intel Xeon).", "r²SCAN single point of a reference in our DFT code, 2 runs (4 to 12 atoms): 3 to 4 s each on 8 vCPUs (AMD EPYC)."]}